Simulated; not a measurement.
{"formula": "CoTeO3", "space_group": "Pnma", "property": "orbital make-up of the electronic states", "method": {"name": "r²SCAN+U (U = 2.3 eV on Co), with Löwdin's projections of the states", "program": "our DFT code", "known_error": "In our tests on eleven compounds of Cr to Ni, VASP's U, which acts on other orbitals than our DFT code's, gave the d states 1 to 9 points more of the valence edge, in one made the lowest empty state another band's, and moved the d states' centre up by up to 0.4 eV and the anion's p down by up to 0.6 in the five where those were compared, while another choice of orbitals often changes a share by 10 to 60% of itself."}, "notes": ["Our DFT code projects the states on free atoms' orbitals, made orthogonal by Löwdin's method, and our own script averages over energy, so counts and shares are approximate.", "A shell's centre is the mean energy of the middle 80% of its filled states, over all its element's atoms, and its marks are the means around their 10% and 90% points. Its count includes its share of the bonds, so a formally empty shell has one too.", "What a shell has below the lowest energy that is counted, as in the 2s bands of N, O and F, is left out, so its count can be short.", "Energies are from the valence-band top, and states are counted down to −12 eV, or −17 for Te 5s. A shell may have gaps between its marks, so its centre is a mean and needn't be a level. Weight in a distant band can pull a mark far out, and the centre too.", "The U lowers the filled states of the shell that it acts on and raises the empty ones, so these figures depend on its size.", "The shares of the highest filled and the lowest empty state are means over any states that are degenerate with them. Those within 0.3 eV can differ, since a flatter band nearby can outweigh that state.", "The rest of the states lies in shells that aren't named, such as most elements' outer s, or in no orbital, as between the atoms. Most metals' empty p shells aren't projected on, so their neighbours' counts and shares take in part of that weight.", "These states are calculated without spin–orbit coupling, which would split Te 5p.", "The remaining notes are on the crystal's structure and ground state.", "In our tests on oxides, the gap in r²SCAN with a U missed measured ones by 0.5 eV on average, and was about as often too wide as too narrow.", "r²SCAN+U can choose the wrong magnetic order, or give one to a crystal that really has none."], "caution": "The crystal's structure or ground state is in some doubt; see the notes after the results.", "structure": {"cell": {"a": 6.026, "b": 7.54, "c": 5.352}, "sites": [["Co", "4a", 0, 0, 0], ["Te", "4c", 0.0099, 0.25, 0.4867], ["O", "4c", 0.4488, 0.25, 0.6635], ["O", "8d", 0.1837, 0.565, 0.6331]], "relaxed_in": "r²SCAN+U (U = 2.3 eV on Co)", "starting_structure": "a calculated one from the Materials Project"}, "values": {"filled_shells": {"Co 3d": {"electrons_per_atom": 7.2, "centre_eV": -3.0, "lower_mark_eV": -5.6, "upper_mark_eV": -0.8}, "Te 5s": {"electrons_per_atom": 1.4, "centre_eV": -8.3, "lower_mark_eV": -10.8, "upper_mark_eV": -0.8}, "Te 5p": {"electrons_per_atom": 1.9, "centre_eV": -4.85, "lower_mark_eV": -6.5, "upper_mark_eV": -1.1}, "O 2p": {"electrons_per_atom": 5.1, "centre_eV": -3.49, "lower_mark_eV": -6.6, "upper_mark_eV": -1.1}}, "shares_within_0.3_eV_of_the_valence_band_top_percent": {"O 2p": 53, "Co 3d": 20, "Te 5p": 12, "Te 5s": 11, "the rest": 3}, "shares_within_0.3_eV_of_the_conduction_band_bottom_percent": {"Co 3d": 90, "O 2p": 5, "Te 5p": 3, "the rest": 2}, "shares_of_the_highest_filled_state_percent": {"O 2p": 48, "Co 3d": 20, "Te 5p": 16, "Te 5s": 13, "the rest": 4}, "shares_of_the_lowest_empty_state_percent": {"Co 3d": 87, "Te 5p": 6, "O 2p": 2, "the rest": 5}}, "ground_state": {"method": "r²SCAN+U", "program": "our DFT code", "energy_above_hull_meV_per_atom": 41, "magnetic_order": "antiferromagnetic"}, "notes_on_the_results": {"notes": ["The remaining notes are on the crystal's structure and ground state.", "The electrons with a U may settle in several states, and this is the lowest that a search found in this cell."]}, "run_times": {"this_property": ["Our DFT code, r²SCAN+U single point with density of states (20 atoms, 80 k-points, 792-point k-mesh for the density of states, spin-polarised): 81 s on 16 vCPUs (AMD EPYC)."]}}